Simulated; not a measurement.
{"material": "amorphous SiO₂/largely crystalline HfO₂ with an oxide layer of 75% Zr and 25% Sr", "family": "dipole layers between amorphous silica and largely crystalline hafnia", "design": {"dopant": "Sr", "codopant": "Zr", "share": 75}, "added_cations_1e14_per_cm2": {"Sr": 1.81, "Zr": 5.44}, "method": "Learned potentials made this structure. NEP89 quenched the two films, and PET-MAD relaxed them, and then, with every mass set to 25 u, melted the middle of the stack at 5000 K, held it at 3200 K for 4.5 ps, cooled it to 1400 K in 9 ps and then to 100 K, and relaxed it. r²SCAN at 500 eV (PAW, Γ point, dipole correction) then relaxed it for up to 12 steps, towards 0.12 eV/Å. Atoms tagged 0 stayed where the potentials put them, and those tagged 2 moved as one body. The undoped stacks' and crystalline oxides' values were calculated beforehand in the DFT code, with the same PAW files. A threshold shift is the vacuum step of a blank, which is the same stack with a layer of HfO₂, less this stack's.", "check_against_measurements": "This method missed its check: for six elements, differences between mean shifts were 0.32 V off, where 0.25 was allowed and predicting no change gives 0.44. That supports a large change's direction, and not its size. The other quantities are unchecked. Measured with Sr alone, in other stacks: the most negative of five caps of unknown dose (Kirsch et al., Applied Physics Letters, 2008), whose shifts were 0.25 to 0.6 V in size (Sivasubramani et al., VLSI Symposium 2007). No measured shift was compared for Zr.", "limits": "There is no silicon channel, gate metal or fixed charge, and the layer was put at the interface by hand. The potentials have no explicit long-range electrostatics. PET-MAD's energies favour large dipoles more than r²SCAN's do, so it probably exaggerates differences between layers. The slab's free faces can set its gap. The melt's height is fixed by an assumed volume for each oxide, which the added thickness mostly repeats.", "note": "This is one small glass. Its step scatters from glass to glass by 0.6 to 1.2 V, depending on the layer, so only the mean of many is a prediction. A state's shares are as the DFT code divides it among the atoms, and another division would give other shares.", "zero_of_the_shifts": "The blank only adds HfO₂ to HfO₂, which should shift nothing, yet its vacuum step lies 0.26 ± 0.05 V from that of the stack with no layer, for an unknown cause. So the zero of these shifts is unsure by about that much, and those from the blank were mostly more negative than the measured ones.", "threshold_shift_of_all_cells_V": {"mean": -0.429, "standard_error": 0.064, "cells": 127, "mean_from_the_stack_with_no_layer": -0.161}, "r2SCAN": {"vacuum_step_hafnia_less_silica_eV": -1.441, "slab_gap_eV": 4.054, "highest_filled_state_shares": {"Si": 0.0, "O": 0.95, "Hf": 0.01, "Zr": 0.03, "Sr": 0.0}, "lowest_empty_state_shares": {"Si": 0.0, "O": 0.39, "Hf": 0.6, "Zr": 0.0, "Sr": 0.0}, "threshold_shift_V": -0.411, "largest_force_left_eV_per_angstrom": 0.079, "dopants": {"Sr": {"effective_coordination_number": 5.16, "oxygen_bond_angstrom": 2.493, "share_of_its_oxygens_on_Si": 0.55, "share_of_its_oxygens_on_Hf": 0.45}, "Zr": {"effective_coordination_number": 5.37, "oxygen_bond_angstrom": 2.075, "share_of_its_oxygens_on_Si": 0.32, "share_of_its_oxygens_on_Hf": 0.55}}, "Si_O_Si_bridges": 43, "oxygens_on_one_Si": 10, "O_O_bonds": 0}, "structure_from_the_learned_potentials": {"cell_angstrom": [10.5, 10.5, 29.0], "elements": "Si Si Si O O O O O Si O O O O O O O O O Si O Si O O O Si O O O O O Si O Si O O Si Si O Si Si Si O O O Si O O O Si O O Si O Si Si O O O O O O O O Si O O O Si Si O Si Si Hf O O Hf Hf O Hf O O O O O O Hf O Hf O Hf Hf O O Hf Hf O O O O Hf O O Hf O O O O Hf Hf Hf O Hf O O O O O Hf O O O O O Hf O Hf Hf O Hf O O O Hf O Hf O O O O O Hf O O O Zr O O O Sr O O Zr Sr Zr O O O Zr O O O O Zr O Zr O", "tags": "1010001100100101101101001010101101011000111101100110110100011001010110001221222122211212222212121222111211211122111121211121212211112222212111211111111111111111111111", "positions_angstrom": [[5.43, 9.54, 10.576], [5.356, 6.507, 5.769], [5.583, 1.523, 9.051], [4.18, 5.397, 5.608], [1.628, 4.806, 5.537], [1.114, 8.47, 7.703], [4.659, 2.138, 10.218], [2.712, 5.294, 12.326], [8.049, 5.33, 5.981], [6.78, 2.412, 8.434], [9.964, 1.423, 13.085], [6.089, 2.103, 5.917], [2.906, 4.525, 7.832], [5.508, 0.791, 13.655], [0.042, 10.028, 5.905], [7.467, 4.874, 14.313], [5.485, 5.4, 12.648], [6.75, 5.894, 5.176], [3.051, 5.579, 9.086], [6.23, 9.342, 11.988], [1.043, 8.726, 6.111], [5.43, 8.153, 9.713], [2.514, 9.02, 5.552], [9.442, 9.755, 8.237], [0.566, 1.711, 9.448], [4.476, 9.098, 7.455], [1.302, 7.439, 11.893], [7.927, 3.803, 6.489], [3.924, 10.154, 10.927], [8.487, 1.21, 6.686], [9.798, 4.13, 10.603], [2.08, 1.296, 9.866], [0.017, 8.71, 8.861], [0.006, 5.093, 11.726], [3.513, 2.834, 5.895], [3.405, 1.257, 10.796], [9.097, 1.602, 11.761], [0.571, 7.324, 5.451], [4.574, 1.642, 6.268], [4.758, 7.742, 8.289], [5.86, 4.871, 14.186], [9.91, 1.055, 10.425], [6.166, 0.119, 9.611], [8.808, 3.17, 11.416], [0.358, 5.767, 5.89], [0.4, 3.298, 9.748], [0.714, 9.224, 10.188], [5.62, 6.753, 7.352], [9.351, 6.058, 8.415], [1.681, 5.696, 9.929], [8.93, 4.99, 9.543], [4.083, 9.208, 5.874], [4.232, 5.428, 10.246], [1.41, 5.855, 11.527], [9.804, 0.37, 7.108], [9.673, 7.393, 9.234], [4.896, 7.964, 5.15], [0.142, 5.61, 7.51], [4.504, 1.344, 7.873], [7.653, 0.952, 12.049], [0.111, 5.4, 14.859], [0.369, 1.413, 7.813], [4.37, 0.25, 5.451], [4.16, 5.92, 11.833], [9.456, 5.36, 5.154], [9.287, 8.448, 12.011], [3.315, 7.041, 8.456], [0.272, 8.746, 11.685], [6.801, 0.03, 13.079], [8.207, 6.273, 7.302], [3.06, 4.377, 6.209], [7.349, 2.369, 6.898], [4.381, 4.303, 16.527], [9.875, 5.128, 23.794], [6.378, 7.935, 23.849], [8.306, 10.353, 19.462], [1.129, 9.086, 23.418], [9.877, 10.378, 23.795], [8.126, 3.836, 23.423], [7.731, 7.34, 15.258], [1.127, 7.616, 22.028], [1.125, 5.092, 21.836], [2.876, 5.129, 23.789], [9.77, 3.991, 16.821], [6.383, 0.645, 20.071], [2.877, 1.253, 22.319], [9.936, 7.326, 16.446], [8.129, 9.085, 23.422], [6.374, 2.686, 23.85], [6.376, 1.249, 22.325], [1.126, 3.836, 23.417], [8.124, 2.365, 22.036], [2.912, 1.061, 20.162], [2.878, 6.503, 22.319], [8.151, 5.239, 19.611], [4.635, 10.342, 21.837], [2.17, 7.576, 14.375], [2.878, 7.939, 23.845], [4.632, 5.093, 21.838], [4.627, 3.836, 23.42], [0.248, 1.876, 16.077], [4.104, 7.517, 12.122], [0.902, 5.094, 19.653], [8.128, 7.616, 22.033], [7.618, 9.776, 14.24], [2.855, 10.469, 14.366], [8.126, 5.089, 21.839], [4.898, 4.931, 19.801], [3.157, 7.398, 18.656], [2.834, 1.918, 18.193], [4.63, 7.617, 22.031], [9.875, 1.25, 22.322], [4.967, 8.44, 18.971], [4.644, 0.821, 18.115], [4.527, 5.844, 18.032], [9.83, 6.274, 20.226], [8.126, 10.34, 21.84], [2.828, 8.785, 13.134], [6.376, 5.126, 23.797], [8.187, 1.545, 18.2], [6.39, 6.253, 20.21], [9.889, 1.111, 20.124], [1.125, 10.342, 21.836], [6.232, 2.226, 18.382], [9.88, 7.938, 23.846], [4.51, 10.144, 19.756], [4.631, 9.086, 23.42], [1.125, 2.365, 22.028], [10.088, 2.378, 18.062], [9.844, 9.092, 19.552], [6.129, 3.32, 16.817], [4.246, 3.354, 18.684], [6.378, 6.5, 22.323], [4.628, 2.367, 22.03], [9.876, 6.501, 22.321], [6.377, 10.376, 23.798], [2.878, 10.379, 23.788], [7.836, 9.42, 17.67], [2.875, 2.689, 23.843], [2.951, 5.898, 20.206], [0.947, 10.139, 19.787], [1.347, 6.411, 18.254], [9.877, 2.688, 23.847], [5.236, 5.802, 15.381], [0.779, 0.72, 14.374], [2.441, 5.061, 16.156], [3.199, 1.833, 12.243], [3.256, 2.501, 16.284], [7.5, 7.291, 12.83], [1.122, 0.781, 18.158], [7.84, 5.794, 17.733], [1.029, 3.734, 15.534], [6.062, 7.496, 17.055], [8.741, 8.984, 15.89], [4.904, 3.566, 14.443], [6.621, 3.716, 19.688], [1.798, 2.58, 14.125], [1.39, 6.894, 16.063], [1.12, 9.773, 12.635], [9.66, 3.87, 19.457], [10.454, 9.738, 15.379], [2.618, 8.999, 19.76], [8.778, 5.608, 15.892], [2.914, 7.992, 16.851], [3.82, 1.812, 14.117], [1.465, 3.398, 18.544]]}, "structure_after_r2SCAN": {"cell_angstrom": [10.5, 10.5, 29.0], "elements": "Si Si Si O O O O O Si O O O O O O O O O Si O Si O O O Si O O O O O Si O Si O O Si Si O Si Si Si O O O Si O O O Si O O Si O Si Si O O O O O O O O Si O O O Si Si O Si Si Hf O O Hf Hf O Hf O O O O O O Hf O Hf O Hf Hf O O Hf Hf O O O O Hf O O Hf O O O O Hf Hf Hf O Hf O O O O O Hf O O O O O Hf O Hf Hf O Hf O O O Hf O Hf O O O O O Hf O O O Zr O O O Sr O O Zr Sr Zr O O O Zr O O O O Zr O Zr O", "tags": "1010001100100101101101001010101101011000111101100110110100011001010110001221222122211212222212121222111211211122111121211121212211112222212111211111111111111111111111", "positions_angstrom": [[5.446, 9.515, 10.534], [5.356, 6.507, 5.769], [5.589, 1.51, 9.05], [4.18, 5.397, 5.608], [1.628, 4.806, 5.537], [1.114, 8.47, 7.703], [4.664, 2.092, 10.235], [2.694, 5.183, 12.299], [8.049, 5.33, 5.981], [6.78, 2.412, 8.434], [9.921, 1.334, 13.087], [6.089, 2.103, 5.917], [2.906, 4.525, 7.832], [5.506, 0.66, 13.654], [0.042, 10.028, 5.905], [7.437, 4.64, 14.28], [5.456, 5.261, 12.642], [6.75, 5.894, 5.176], [3.048, 5.573, 9.078], [6.224, 9.272, 11.945], [1.043, 8.726, 6.111], [5.451, 8.116, 9.702], [2.514, 9.02, 5.552], [9.442, 9.755, 8.237], [0.567, 1.682, 9.445], [4.476, 9.098, 7.455], [1.278, 7.337, 11.9], [7.927, 3.803, 6.489], [3.931, 10.093, 10.849], [8.487, 1.21, 6.686], [9.764, 4.073, 10.585], [2.084, 1.263, 9.838], [0.017, 8.71, 8.861], [-0.007, 5.002, 11.718], [3.513, 2.834, 5.895], [3.404, 1.189, 10.773], [9.081, 1.533, 11.749], [0.571, 7.324, 5.451], [4.574, 1.642, 6.268], [4.758, 7.742, 8.289], [5.835, 4.675, 14.156], [9.923, 1.008, 10.422], [6.186, 0.097, 9.577], [8.773, 3.098, 11.382], [0.358, 5.767, 5.89], [0.38, 3.266, 9.73], [0.712, 9.163, 10.209], [5.62, 6.753, 7.352], [9.351, 6.058, 8.415], [1.673, 5.669, 9.914], [8.925, 4.981, 9.54], [4.083, 9.208, 5.874], [4.228, 5.378, 10.226], [1.395, 5.759, 11.511], [9.804, 0.37, 7.108], [9.665, 7.394, 9.222], [4.896, 7.964, 5.15], [0.142, 5.61, 7.51], [4.504, 1.344, 7.873], [7.641, 0.864, 12.027], [0.097, 5.166, 14.863], [0.369, 1.413, 7.813], [4.37, 0.25, 5.451], [4.144, 5.81, 11.824], [9.456, 5.36, 5.154], [9.254, 8.318, 11.992], [3.315, 7.041, 8.456], [0.236, 8.636, 11.679], [6.802, -0.077, 13.055], [8.207, 6.273, 7.302], [3.06, 4.377, 6.209], [7.349, 2.369, 6.898], [4.339, 4.057, 16.482], [9.816, 4.718, 23.748], [6.319, 7.525, 23.804], [8.249, 10.017, 19.417], [1.069, 8.676, 23.373], [9.818, 9.968, 23.749], [8.066, 3.425, 23.377], [7.704, 7.125, 15.182], [1.068, 7.206, 21.982], [1.066, 4.681, 21.79], [2.816, 4.718, 23.744], [9.687, 3.696, 16.752], [6.317, 0.3, 20.036], [2.818, 0.842, 22.274], [9.882, 7.097, 16.406], [8.07, 8.675, 23.377], [6.314, 2.275, 23.804], [6.317, 0.839, 22.279], [1.067, 3.426, 23.372], [8.065, 1.954, 21.991], [2.844, 0.708, 20.103], [2.818, 6.092, 22.274], [8.1, 4.893, 19.552], [4.576, 9.931, 21.791], [2.192, 7.395, 14.38], [2.818, 7.528, 23.799], [4.573, 4.682, 21.792], [4.568, 3.426, 23.374], [0.223, 1.603, 16.064], [4.114, 7.401, 12.138], [0.853, 4.754, 19.588], [8.068, 7.205, 21.988], [7.609, 9.625, 14.193], [2.83, 10.286, 14.349], [8.067, 4.678, 21.794], [4.849, 4.575, 19.759], [3.103, 7.061, 18.638], [2.783, 1.584, 18.125], [4.57, 7.206, 21.986], [9.815, 0.84, 22.277], [4.91, 8.099, 18.958], [4.58, 0.475, 18.05], [4.496, 5.532, 18.008], [9.779, 5.91, 20.18], [8.067, 9.929, 21.794], [2.784, 8.621, 13.132], [6.317, 4.716, 23.751], [8.129, 1.222, 18.159], [6.341, 5.888, 20.172], [9.832, 0.745, 20.088], [1.066, 9.931, 21.79], [6.167, 1.884, 18.31], [9.821, 7.527, 23.8], [4.445, 9.807, 19.708], [4.571, 8.676, 23.375], [1.065, 1.955, 21.983], [10.024, 2.053, 17.995], [9.786, 8.75, 19.48], [6.052, 2.986, 16.764], [4.185, 3.002, 18.669], [6.319, 6.089, 22.278], [4.568, 1.956, 21.985], [9.817, 6.09, 22.276], [6.318, 9.966, 23.753], [2.819, 9.968, 23.743], [7.784, 9.13, 17.611], [2.816, 2.278, 23.798], [2.889, 5.533, 20.162], [0.889, 9.785, 19.727], [1.285, 6.068, 18.195], [9.818, 2.277, 23.802], [5.239, 5.575, 15.386], [0.723, 0.522, 14.341], [2.444, 4.845, 16.099], [3.159, 1.696, 12.239], [3.233, 2.242, 16.242], [7.42, 7.171, 12.765], [1.065, 0.461, 18.119], [7.817, 5.513, 17.69], [0.997, 3.5, 15.574], [6.078, 7.22, 17.07], [8.708, 8.763, 15.819], [4.848, 3.393, 14.392], [6.576, 3.378, 19.597], [1.753, 2.38, 14.143], [1.339, 6.678, 16.031], [1.076, 9.638, 12.65], [9.611, 3.532, 19.38], [10.442, 9.479, 15.302], [2.56, 8.643, 19.756], [8.75, 5.361, 15.841], [2.789, 7.792, 16.901], [3.782, 1.622, 14.11], [1.415, 3.094, 18.422]]}, "run_times": ["melt and quench of 2 cells with the learned potential PET-MAD, 64 runs (166 atoms): 2,000 to 5,212 s each on 4 vCPUs (AMD EPYC, Intel Xeon).", "r²SCAN relaxation, 128 runs (166 atoms): 101 to 847 s each on 16 vCPUs (AMD EPYC, Intel Xeon).", "HSE06 single point, 4 runs (166 atoms): 490 to 643 s each on 16 vCPUs (AMD EPYC)."]}